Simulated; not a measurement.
{"material": "amorphous SiO₂/largely crystalline HfO₂ with an oxide layer of 50% Yb and 50% Zr, at 3.6×10¹⁴ cations/cm²", "family": "thinner and thicker dipole layers between amorphous silica and largely crystalline hafnia", "design": {"dopant": "Zr", "codopant": "Yb", "share": 50, "cations": 4}, "added_cations_1e14_per_cm2": {"Yb": 1.81, "Zr": 1.81}, "method": "Learned potentials made this structure. NEP89 quenched the two films, and PET-MAD relaxed them, and then, with every mass set to 25 u, melted the middle of the stack at 5000 K, held it at 3200 K for 4.5 ps, cooled it to 1400 K in 9 ps and then to 100 K, and relaxed it. r²SCAN in VASP at 420 eV (PAW, Γ point, dipole correction) then relaxed it for up to 12 steps, towards 0.12 eV/Å. Atoms tagged 0 stayed where the potentials put them, and those tagged 2 moved as one body. A threshold shift is the vacuum step of a blank, which is the same stack with a layer of HfO₂, less this stack's. The learned potential is poor for open 4f shells, so it melted Lu in place of Yb, and only the DFT relaxation tells the two apart. There Yb is trivalent, with its 4f electrons held in the core, so their levels are left out of the gap. Our DFT code has no PAW file of Eu, Gd or Yb with 4f in the core, so VASP calculated these cells. The undoped ones are our DFT code's. The blank's layer has as many cations as this one. What HSE06 adds to the blank is taken from a blank with eight. No cell was tested for whether bonds still join the silica to the hafnia.", "check_against_measurements": "At this dose the method failed its check. With La, Al and Y, mean shifts from the blank were 0.165 V off, where predicting no shift gives 0.166, though the three came out in the measured order. From the stack with no layer, which wasn't the check's zero, they were 0.05 V off. The measured values were interpolated or scaled from other doses, and the other elements and quantities are unchecked at this one. No measured shift was compared for Yb. No measured shift was compared for Zr.", "limits": "There is no silicon channel, gate metal or fixed charge, and the layer was put at the interface by hand. The potentials have no explicit long-range electrostatics. PET-MAD's energies favour large dipoles more than r²SCAN's do, so it probably exaggerates differences between layers. The slab's free faces can set its gap. The melt's height is fixed by an assumed volume for each oxide, which the added thickness mostly repeats.", "note": "This is one small glass. Its step scatters from glass to glass by 0.6 to 1.2 V, depending on the layer, so only the mean of many is a prediction. A state's shares are of its weight inside VASP's PAW spheres, and another division would give other shares.", "zero_of_the_shifts": "The blank only adds HfO₂ to HfO₂, which should shift nothing, yet its vacuum step lies 0.21 ± 0.05 V from that of the stack with no layer, for an unknown cause. So the zero of these shifts is unsure by about that much, and those from the blank were mostly more negative than the measured ones. This layer's mean shift is negative from the blank and positive from the stack with no layer, so the calculation doesn't show which way it moves a threshold.", "threshold_shift_of_all_cells_V": {"mean": -0.121, "standard_error": 0.069, "cells": 128, "mean_from_the_stack_with_no_layer": 0.092}, "r2SCAN": {"vacuum_step_hafnia_less_silica_eV": -0.827, "slab_gap_eV": 3.818, "highest_filled_state_shares": {"O": 0.95, "Si": 0.0, "Hf": 0.05, "Yb": 0.0, "Zr": 0.0}, "lowest_empty_state_shares": {"O": 0.15, "Si": 0.01, "Hf": 0.41, "Yb": 0.01, "Zr": 0.43}, "threshold_shift_V": -0.602, "largest_force_left_eV_per_angstrom": 0.094, "dopants": {"Yb": {"effective_coordination_number": 5.2, "oxygen_bond_angstrom": 2.18, "share_of_its_oxygens_on_Si": 0.42, "share_of_its_oxygens_on_Hf": 0.83}, "Zr": {"effective_coordination_number": 5.56, "oxygen_bond_angstrom": 2.12, "share_of_its_oxygens_on_Si": 0.25, "share_of_its_oxygens_on_Hf": 0.83}}, "Si_O_Si_bridges": 43, "oxygens_on_one_Si": 10, "O_O_bonds": 0}, "structure_from_the_learned_potentials": {"cell_angstrom": [10.5, 10.5, 27.0], "elements": "O O O O O Si Si O O O O O O O Si O O Si O O O Si Si Si Si O O Si O O O Si O Si O O O O O O O Si O O O Si O Si O O Si Si O O Si O Si O O Si Si O O O Si O Si O O Si O Si O O O O Hf Hf O Hf Hf O O O O O O O O Hf O O Hf Hf O Hf O Hf Hf O O O Hf O Hf Hf O Hf O Hf O O O O Hf O Hf Hf O Hf O Hf O Hf O O O O O O O O O O O O O O O Hf Hf Hf O O O O O Yb Yb O O Zr O Zr O", "tags": "00010000110000011110000101110100111110010010011010111110110100111001111021121221221111122221212221111121122211212212122211121112221211222121211211111111111", "positions_angstrom": [[8.595, 2.858, 5.069], [7.49, 2.323, 7.379], [4.572, 2.184, 7.664], [3.629, 6.98, 12.492], [8.938, 7.068, 8.321], [7.246, 3.088, 5.97], [4.482, 1.883, 6.074], [7.182, 4.684, 6.253], [7.535, 3.199, 11.944], [3.694, 0.531, 9.586], [0.291, 10.341, 7.734], [3.583, 8.041, 5.617], [9.866, 8.601, 6.028], [5.073, 6.066, 6.181], [10.054, 2.414, 5.671], [0.984, 5.515, 13.778], [10.368, 4.234, 11.579], [4.397, 1.947, 9.25], [2.997, 8.472, 10.304], [5.875, 2.416, 5.39], [7.478, 7.368, 6.219], [3.532, 6.531, 6.221], [8.811, 2.454, 8.301], [2.759, 7.075, 11.12], [6.568, 6.095, 6.756], [9.054, 3.656, 9.307], [9.26, 0.705, 12.487], [3.361, 2.942, 11.649], [2.935, 6.519, 7.742], [3.014, 5.8, 10.111], [10.207, 0.818, 5.333], [3.209, 9.513, 6.205], [3.336, 2.964, 10.003], [9.002, 9.986, 11.511], [2.612, 5.831, 17.07], [2.975, 1.445, 12.206], [8.931, 1.128, 9.186], [2.65, 5.409, 5.408], [6.499, 6.269, 8.377], [5.836, 2.189, 9.972], [4.184, 0.282, 5.829], [2.167, 3.931, 5.949], [0.748, 5.282, 9.26], [8.343, 9.506, 7.846], [10.048, 2.59, 7.281], [7.784, 6.608, 9.392], [6.004, 1.1, 12.353], [9.527, 10.202, 8.743], [8.749, 5.784, 10.381], [0.786, 3.398, 5.245], [0.868, 4.228, 12.854], [2.557, 0.321, 13.274], [9.941, 9.61, 10.203], [5.36, 9.133, 9.576], [0.594, 8.357, 12.677], [2.064, 4.099, 7.583], [3.79, 9.448, 9.295], [1.517, 9.702, 12.678], [1.741, 9.798, 5.609], [9.95, 4.751, 10.088], [8.673, 8.107, 7.051], [3.147, 9.31, 7.807], [9.421, 8.634, 12.477], [7.493, 9.943, 10.979], [6.311, 8.847, 10.866], [3.262, 2.797, 5.544], [2.335, 5.307, 8.654], [7.088, 7.496, 10.516], [6.897, 2.176, 14.752], [6.163, 2.515, 11.561], [5.647, 8.686, 12.32], [0.245, 10.005, 6.144], [3.919, 2.678, 21.864], [5.136, 9.772, 18.287], [5.122, 2.604, 18.225], [1.478, 2.678, 21.925], [8.604, 8.02, 14.58], [2.627, 4.427, 21.499], [9.127, 7.927, 19.91], [9.322, 1.096, 17.772], [0.038, 6.176, 20.4], [9.168, 9.682, 21.861], [4.979, 6.223, 18.121], [7.638, 4.694, 16.688], [1.0, 7.858, 17.025], [5.028, 8.006, 16.162], [2.793, 9.738, 17.22], [9.167, 2.681, 21.863], [6.726, 2.679, 21.918], [2.626, 0.927, 21.498], [6.407, 0.93, 20.099], [9.396, 6.659, 15.775], [7.873, 4.429, 21.492], [9.393, 4.265, 17.687], [1.477, 9.675, 21.923], [0.04, 2.679, 20.394], [9.13, 0.935, 19.907], [0.868, 2.509, 15.788], [3.774, 0.913, 17.726], [7.437, 7.754, 17.317], [10.088, 6.081, 18.334], [1.888, 0.94, 14.603], [2.626, 7.926, 21.5], [4.851, 3.362, 12.097], [1.046, 6.304, 15.6], [5.288, 6.179, 20.39], [6.403, 4.43, 20.101], [7.874, 7.928, 21.492], [0.309, 3.016, 13.798], [6.672, 2.702, 16.752], [3.879, 0.93, 19.913], [2.717, 2.622, 17.069], [6.727, 6.18, 21.916], [3.92, 9.682, 21.87], [6.46, 9.477, 16.855], [3.878, 7.933, 19.913], [9.513, 7.899, 17.695], [7.876, 0.93, 21.49], [1.155, 0.928, 20.109], [0.042, 9.677, 20.394], [9.234, 9.268, 15.919], [6.301, 6.14, 16.452], [7.448, 0.644, 17.116], [5.289, 2.679, 20.391], [5.176, 4.36, 16.252], [9.312, 2.465, 15.963], [8.008, 2.769, 18.211], [1.153, 4.43, 20.113], [1.479, 6.176, 21.931], [3.922, 6.179, 21.867], [0.553, 0.802, 16.73], [6.727, 9.68, 21.918], [6.656, 6.897, 14.561], [10.014, 9.706, 18.373], [9.124, 4.435, 19.908], [3.875, 4.433, 19.91], [9.168, 6.178, 21.872], [2.809, 7.651, 15.228], [1.155, 7.923, 20.111], [5.738, 0.619, 14.195], [5.288, 9.68, 20.395], [3.377, 7.745, 17.33], [5.038, 0.875, 16.146], [6.404, 7.93, 20.101], [0.357, 7.998, 14.249], [1.188, 7.281, 11.642], [6.767, 9.524, 14.741], [8.697, 2.42, 13.489], [1.156, 9.582, 15.765], [2.348, 3.972, 12.291], [3.908, 10.017, 13.823], [3.789, 4.322, 17.706], [0.05, 2.713, 18.321], [4.666, 7.938, 13.908], [0.512, 4.458, 16.319]]}, "structure_after_r2SCAN": {"cell_angstrom": [10.5, 10.5, 27.0], "elements": "O O O O O Si Si O O O O O O O Si O O Si O O O Si Si Si Si O O Si O O O Si O Si O O O O O O O Si O O O Si O Si O O Si Si O O Si O Si O O Si Si O O O Si O Si O O Si O Si O O O O Hf Hf O Hf Hf O O O O O O O O Hf O O Hf Hf O Hf O Hf Hf O O O Hf O Hf Hf O Hf O Hf O O O O Hf O Hf Hf O Hf O Hf O Hf O O O O O O O O O O O O O O O Hf Hf Hf O O O O O Yb Yb O O Zr O Zr O", "tags": "00010000110000011110000101110100111110010010011010111110110100111001111021121221221111122221212221111121122211212212122211121112221211222121211211111111111", "positions_angstrom": [[8.595, 2.858, 5.069], [7.49, 2.323, 7.379], [4.572, 2.184, 7.664], [3.593, 6.869, 12.4], [8.938, 7.068, 8.321], [7.246, 3.088, 5.97], [4.482, 1.883, 6.074], [7.182, 4.684, 6.253], [7.514, 3.203, 11.952], [3.833, 0.486, 9.604], [0.291, 10.341, 7.734], [3.583, 8.041, 5.617], [9.866, 8.601, 6.028], [5.073, 6.066, 6.181], [10.054, 2.414, 5.671], [0.811, 5.423, 13.604], [10.414, 4.073, 11.416], [4.43, 1.943, 9.242], [2.994, 8.45, 10.28], [5.875, 2.416, 5.39], [7.478, 7.368, 6.219], [3.532, 6.531, 6.221], [8.811, 2.454, 8.301], [2.732, 7.031, 11.047], [6.568, 6.095, 6.756], [8.997, 3.728, 9.218], [9.15, 0.572, 12.496], [3.34, 2.859, 11.631], [2.935, 6.519, 7.742], [3.032, 5.736, 10.086], [10.207, 0.818, 5.333], [3.209, 9.513, 6.205], [3.321, 2.908, 9.99], [8.937, 9.906, 11.451], [2.455, 5.693, 16.854], [2.911, 1.352, 12.128], [8.956, 1.14, 9.196], [2.65, 5.409, 5.408], [6.499, 6.269, 8.377], [5.866, 2.3, 9.912], [4.184, 0.282, 5.829], [2.167, 3.931, 5.949], [0.741, 5.329, 9.207], [8.343, 9.506, 7.846], [10.048, 2.59, 7.281], [7.791, 6.58, 9.401], [6.009, 1.021, 12.165], [9.527, 10.202, 8.743], [8.801, 5.804, 10.397], [0.786, 3.398, 5.245], [0.825, 4.094, 12.744], [2.465, 0.217, 13.172], [9.956, 9.603, 10.187], [5.369, 8.987, 9.45], [0.492, 8.242, 12.548], [2.064, 4.099, 7.583], [3.816, 9.409, 9.273], [1.38, 9.614, 12.612], [1.741, 9.798, 5.609], [9.96, 4.75, 10.02], [8.673, 8.107, 7.051], [3.147, 9.31, 7.807], [9.319, 8.503, 12.331], [7.472, 9.863, 10.816], [6.274, 8.777, 10.783], [3.262, 2.797, 5.544], [2.335, 5.307, 8.654], [7.047, 7.396, 10.55], [6.749, 1.992, 14.573], [6.164, 2.507, 11.52], [5.566, 8.709, 12.216], [0.245, 10.005, 6.144], [3.732, 2.514, 21.581], [4.975, 9.633, 18.032], [4.951, 2.44, 17.965], [1.29, 2.514, 21.641], [8.456, 7.835, 14.369], [2.44, 4.263, 21.216], [8.94, 7.763, 19.627], [9.129, 0.935, 17.523], [-0.149, 6.012, 20.117], [8.981, 9.518, 21.577], [4.827, 6.035, 17.89], [7.469, 4.536, 16.449], [0.839, 7.717, 16.809], [4.891, 7.844, 15.997], [2.624, 9.592, 16.992], [8.98, 2.518, 21.579], [6.539, 2.515, 21.634], [2.439, 0.763, 21.214], [6.22, 0.766, 19.816], [9.243, 6.484, 15.556], [7.686, 4.265, 21.208], [9.217, 4.102, 17.422], [1.29, 9.512, 21.64], [-0.147, 2.515, 20.111], [8.942, 0.771, 19.623], [0.771, 2.357, 15.662], [3.644, 0.736, 17.458], [7.283, 7.586, 17.069], [9.918, 5.915, 18.065], [1.833, 0.83, 14.515], [2.439, 7.762, 21.217], [4.822, 3.261, 12.117], [0.887, 6.149, 15.437], [5.101, 6.016, 20.107], [6.216, 4.266, 19.817], [7.686, 7.764, 21.209], [0.282, 2.871, 13.67], [6.494, 2.555, 16.52], [3.692, 0.766, 19.629], [2.568, 2.454, 16.844], [6.54, 6.016, 21.632], [3.733, 9.518, 21.586], [6.317, 9.314, 16.628], [3.691, 7.769, 19.63], [9.342, 7.735, 17.451], [7.689, 0.766, 21.206], [0.968, 0.764, 19.825], [-0.145, 9.513, 20.11], [9.063, 9.082, 15.693], [6.142, 5.974, 16.24], [7.286, 0.484, 16.866], [5.102, 2.515, 20.108], [5.016, 4.211, 16.005], [9.161, 2.375, 15.744], [7.834, 2.608, 17.958], [0.966, 4.266, 19.83], [1.292, 6.013, 21.647], [3.735, 6.016, 21.583], [0.314, 0.632, 16.463], [6.54, 9.516, 21.635], [6.5, 6.732, 14.362], [9.823, 9.547, 18.11], [8.937, 4.271, 19.624], [3.688, 4.269, 19.627], [8.981, 6.014, 21.588], [2.686, 7.515, 15.045], [0.968, 7.759, 19.828], [5.641, 0.43, 13.952], [5.101, 9.516, 20.111], [3.198, 7.616, 17.103], [4.897, 0.686, 15.889], [6.217, 7.766, 19.818], [0.217, 7.843, 14.094], [1.146, 7.21, 11.51], [6.629, 9.33, 14.554], [8.629, 2.321, 13.486], [0.983, 9.437, 15.552], [2.354, 3.893, 12.304], [3.802, 9.884, 13.666], [3.626, 4.177, 17.461], [-0.116, 2.55, 18.043], [4.601, 7.818, 13.798], [0.371, 4.309, 16.112]]}, "run_times": ["melt and quench of 2 cells with the learned potential PET-MAD, 64 runs (155 atoms): 2,494 to 3,785 s each on 4 vCPUs (AMD EPYC, Intel Xeon).", "r²SCAN relaxation in VASP, 128 runs (155 atoms): 905 to 5,719 s each on 16 vCPUs (AMD EPYC, Intel Xeon).", "HSE06 single point in VASP, 4 runs (155 atoms): 1,157 to 1,692 s each on 16 vCPUs (AMD EPYC, Intel Xeon)."]}